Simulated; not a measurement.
{"formula": "BaPd3S4", "space_group": "Pm-3n", "property": "relaxed structure and formation energy", "method": {"name": "r²SCAN", "program": "dft", "known_error": "On compounds other than oxides and halides in our tests, it missed measured formation enthalpies by 0.06 eV per atom and volumes by 1.6% on average. Its competing phases and elements may have used any of our builds. Put on one zero, their energies agreed within 0.13 meV per atom in nine of ten, but about one magnetic run in fifty ended in another state."}, "notes": ["A learned potential took the relaxation's first steps, and DFT finished it. No distortion of lower symmetry was looked for, except any that an order of spins or orbitals brings, so the crystal may be unstable against one.", "The hull is built from a list of measured and predicted phases of these elements, in the same method. Most of those were relaxed by a learned potential and then loosely by DFT, which in a few left the potential's cell as it was.", "In our tests the cohesive energies of 22 transition metals missed by 0.4 eV per atom on average, and a compound carries its elements' errors in proportion.", "The states at the Fermi level are averaged over about 0.1 eV.", "Our list of phases has no other structure of this formula, so none was compared."], "structure": {"cell": {"a": 6.86}, "sites": [["Ba", "2a", 0, 0, 0], ["Pd", "6c", 0.25, 0, 0.5], ["S", "8e", 0.25, 0.25, 0.25]], "relaxed_in": "r²SCAN", "before_relaxation": {"source": "a guess, made by putting other elements into a known structure and scaling its cell", "space_group": "Pm-3n", "cell": {"a": 7.005}, "sites": [["Ba", "2a", 0, 0, 0], ["Pd", "6c", 0.25, 0, 0.5], ["S", "8e", 0.25, 0.25, 0.25]]}}, "values": {"formation_energy_eV_per_atom": -0.837, "energy_above_hull_meV_per_atom": 119, "cohesive_energy_eV_per_atom": 4.11, "band_gap_eV": 0.0, "states_at_fermi_level_per_eV_per_atom": 0.13, "unenhanced_sommerfeld_coefficient_mJ_per_K2_per_mol_of_atoms": 0.32, "density_g_per_cm3": 6.02, "volume_Å3_per_atom": 20.18, "magnetic_order": "none", "dimensions_of_bonding": 3, "is_polar": false, "nearest_neighbours_Å": {"Pd–S": 2.43, "Ba–S": 2.97}, "neighbours": {"Ba": "8 S at 2.97 Å [BaS₈ cube]", "Pd": "4 S at 2.43 Å [PdS₄ square]", "S": "3 Pd at 2.43 Å and 2 Ba at 2.97 Å"}, "shortest_distances_of_other_pairs_Å": {"Pd–Pd": 3.43, "Ba–Pd": 3.84}, "lowest_mixture_of_other_formulas": [{"formula": "PdS", "space_group": "P4_2/m", "share_of_atoms": 0.75, "formation_energy_eV_per_atom": -0.467, "structure_is_from": "the Materials Project"}, {"formula": "BaS", "space_group": "Fm-3m", "share_of_atoms": 0.25, "formation_energy_eV_per_atom": -2.428, "structure_is_from": "the Materials Project"}], "energy_above_that_mixture_meV_per_atom": 119}, "notes_on_the_results": {"notes": ["Through its 8 S, Ba shares edges with 12 Pd, and corners with 8 Ba. Through its 4 S, Pd shares edges with 4 Ba, and corners with 8 Pd (Pd–S–Pd 120°).", "The formation energy is relative to bcc Ba, fcc Pd (ferromagnetic in r²SCAN, unlike the real metal; the moments lower that metal by about 10 meV per Pd atom) and orthorhombic S₈.", "No lower state came from starting with parallel spins.", "It has no gap, as the valence and conduction bands overlap, by at least 0.40 eV."]}, "run_times": {"relaxation_and_ground_state": ["The learned potential PET-MAD, first guess at the structure, which DFT may not use (16 atoms): 12 s on 4 vCPUs (AMD EPYC).", "r²SCAN single point, 5 runs (16 atoms): from 10 s (5×5×5 k-mesh, light settings) to 22 s (5×5×5 k-mesh, spin-polarised, light settings) on 4 vCPUs, summing to 79 s.", "r²SCAN relaxation (16 atoms, 128 k-points, 4 steps): 6 s on 16 vCPUs (AMD EPYC).", "r²SCAN single point with band energies, 2 runs (16 atoms, 128 k-points): 9 s (bands at 48 k-points) and 22 s (bands at 118 k-points) on 16 vCPUs.", "r²SCAN single point with band energies, 2 runs (16 atoms, 128 k-points): 16 s (bands at 11 k-points) and 17 s (bands at 7 k-points) on 4 vCPUs (Intel Xeon).", "Together these used 18 vCPU-minutes."]}}